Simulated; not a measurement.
{"formula": "Rh3Al", "space_group": "P6_3/mmc", "property": "plasma frequency and Fermi velocity", "method": {"name": "r²SCAN", "program": "The DFT code and BoltzTraP2 26.3.1", "known_error": "In our tests on 28 metals, its plasma frequencies missed the measured ones by 13% in the median and were mostly too high, most of all in the magnets Fe and FeSn, at 1.7 and 2.6 times the measured."}, "notes": ["BoltzTraP2 interpolated the bands from 976 irreducible k-points. The sums over the Fermi surface are at 300 K, without spin–orbit coupling. The plasma frequency is Drude's, unscreened. All electrons are taken to have one mean free path λ, which isn't calculated. Correlations that make electrons heavier are left out."], "caution": "The crystal's structure or ground state is in some doubt; see the notes after the results.", "structure": {"cell": {"a": 5.4, "c": 4.33}, "sites": [["Rh", "6h", 0.8327, 0.6654, 0.25], ["Al", "2c", "1/3", "2/3", 0.25]], "relaxed_in": "r²SCAN", "starting_structure": "a calculated one from the Open Quantum Materials Database"}, "values": {"plasma_frequency_eV": 3.8, "rms_fermi_velocity_1e5_m_per_s": 3.16, "resistivity_times_mean_free_path_1e-16_ohm_m2": 12.2, "lowest_plasma_frequency_eV": 3.67, "highest_plasma_frequency_eV": 4.04, "resistivity_times_mean_free_path_along_best_axis_1e-16_ohm_m2": 10.1, "resistivity_times_mean_free_path_along_worst_axis_1e-16_ohm_m2": 13.7}, "ground_state": {"method": "r²SCAN", "program": "dft", "energy_above_hull_meV_per_atom": 82, "magnetic_order": "none"}, "notes_on_the_results": {"notes": ["The plasma frequency is 3.67 eV in the ab plane and 4.04 along c, with a root mean square of 3.80. On their own k-mesh, these sums have 0.76 states per eV and atom at the Fermi level.", "The resistivity times λ is 13.7 × 10⁻¹⁶ Ω m² in the ab plane and 10.1 along c, with a harmonic mean of 12.2.", "The remaining notes are on the crystal's structure and ground state.", "Another structure of this formula, one built by analogy with a form of Rh₃Ga, in space group I4/mmm, lies 15 meV per atom below the crystal."]}, "run_times": {"this_property": ["r²SCAN single point with band energies, 2 runs (8 atoms, 576 k-points): 16 s (bands at 72 k-points) and 18 s (bands at 152 k-points) on 4 vCPUs (Intel Xeon).", "r²SCAN single point with band energies, 5 runs (8 atoms, 576 k-points): from 5 s (bands at 363 k-points) to 17 s (bands at 976 k-points) on 16 vCPUs, summing to 50 s.", "BoltzTraP2, band interpolation and Boltzmann transport, 4 runs (8 atoms, 7 bands): from 4 s (72 irreducible k-points) to 11 s (976 irreducible k-points) on 4 vCPUs (AMD EPYC), summing to 27 s.", "Together these used 17 vCPU-minutes."]}}